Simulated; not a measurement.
{"formula": "Mg4Au2Zn", "space_group": "R-3m", "property": "plasma frequency and Fermi velocity", "method": {"name": "r²SCAN", "program": "The DFT code and BoltzTraP2 26.3.1", "known_error": "In our tests on 28 metals, its plasma frequencies missed the measured ones by 13% in the median and were mostly too high, most of all in the magnets Fe and FeSn, at 1.7 and 2.6 times the measured."}, "notes": ["BoltzTraP2 interpolated the bands from 396 irreducible k-points. The sums over the Fermi surface are at 300 K, without spin–orbit coupling. The plasma frequency is Drude's, unscreened. All electrons are taken to have one mean free path λ, which isn't calculated. Correlations that make electrons heavier are left out."], "values": {"plasma_frequency_eV": 6.39, "rms_fermi_velocity_1e5_m_per_s": 10.2, "resistivity_times_mean_free_path_1e-16_ohm_m2": 13.0, "lowest_plasma_frequency_eV": 5.82, "highest_plasma_frequency_eV": 6.66, "resistivity_times_mean_free_path_along_best_axis_1e-16_ohm_m2": 12.2, "resistivity_times_mean_free_path_along_worst_axis_1e-16_ohm_m2": 15.0}, "structure": {"cell": {"a": 4.569, "c": 22.049}, "sites": [["Mg", "6c", 0, 0, 0.1286], ["Mg", "6c", 0, 0, 0.3805], ["Au", "6c", 0, 0, 0.253], ["Zn", "3a", 0, 0, 0]], "relaxed_in": "r²SCAN", "starting_structure": "a calculated one from the Alexandria database"}, "ground_state": {"method": "r²SCAN", "program": "dft", "energy_above_hull_meV_per_atom": 25, "magnetic_order": "none"}, "notes_on_the_results": {"notes": ["The plasma frequency is 6.66 eV in the ab plane and 5.82 along c, with a root mean square of 6.39. On their own k-mesh, these sums have 0.29 states per eV and atom at the Fermi level.", "The resistivity times λ is 12.2 × 10⁻¹⁶ Ω m² in the ab plane and 15.0 along c, with a harmonic mean of 13.0."]}, "run_times": {"this_property": ["r²SCAN single point with band energies, 2 runs (7 atoms, 392 k-points): 11 s (bands at 58 k-points) and 17 s (bands at 169 k-points) on 4 vCPUs (AMD EPYC).", "r²SCAN single point with band energies, 3 runs (7 atoms, 392 k-points): from 9 s to 11 s (both of those: bands at 320 k-points) on 16 vCPUs (AMD EPYC), summing to 29 s.", "BoltzTraP2, band interpolation and Boltzmann transport, 3 runs (7 atoms, 5 bands): from 11 s (58 irreducible k-points) to 13 s (396 irreducible k-points) on 4 vCPUs (AMD EPYC), summing to 35 s.", "Together these used 12 vCPU-minutes."]}}